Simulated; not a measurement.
{"formula": "NaCaBiCl6", "space_group": "P-31c", "property": "refractive index and optical absorption", "method": {"name": "r²SCAN+rVV10 by independent particles, moved to HSE06's gap, without excitons, local fields, phonons or spin–orbit coupling", "program": "dft", "known_error": "In our tests on 54 crystals with direct gaps over 1.2 eV, it missed the refractive index measured below the gap by 3% on average, while Abbe numbers were about a quarter too high, and absorption near the edge was often only half the measured."}, "notes": ["If p, d or f levels of Bi form a band edge, spin–orbit coupling mixes them, which can shrink the spread between polarisations.", "The onsets share the error of HSE06's gap. In our tests on 56 compounds of Tl, Pb or Bi, HSE06 without spin–orbit coupling missed the measured gap by 0.5 eV on average, and was usually too wide.", "Coordinates of k are in the reciprocal axes of the conventional cell.", "The remaining notes are on the crystal's structure and ground state.", "Without spin–orbit coupling, the gap in r²SCAN+rVV10 of a compound of Pb, Bi or Po can be far wider than the real one, as it is in PbTe and Bi₂Te₃.", "With spin–orbit coupling a gap in r²SCAN+rVV10 is usually too narrow, so it needn't be nearer the real one than the gap without."], "caution": "Some of these results are doubtful; see the notes after them.", "values": {"refractive_index_at_long_wavelengths": 1.85, "electronic_permittivity": 3.44, "refractive_index_at_589_nm": 1.9, "refractive_index_at_589_nm_by_polarisation": {"across c": 1.92, "along c": 1.88}, "birefringence_at_long_wavelengths": 0.04, "birefringence_at_589_nm": 0.043, "abbe_number": 24, "onset_of_direct_absorption_at_1_per_μm_eV": 5.14, "onset_above_band_gap_eV": 0.04, "onset_of_direct_absorption_at_10_per_μm_eV": 5.19, "direct_absorption_at_589_nm_per_μm": 0, "efficiency_of_an_ideal_solar_cell_0.5_μm_thick_by_direct_absorption_percent": 0.0}, "structure": {"cell": {"a": 6.937, "c": 11.981}, "sites": [["Na", "2b", 0, 0, 0], ["Ca", "2c", "1/3", "2/3", 0.25], ["Bi", "2d", "2/3", "1/3", 0.25], ["Cl", "12i", 0.0006, 0.3448, 0.6251]], "relaxed_in": "r²SCAN+rVV10", "starting_structure": "a calculated one from the Alexandria database"}, "ground_state": {"method": "r²SCAN+rVV10", "program": "dft", "energy_above_hull_meV_per_atom": 8, "magnetic_order": "none"}, "notes_on_the_results": {"notes": ["Every transition is moved up by 0.56 eV, which makes the least direct gap 5.14 eV, as in HSE06. The band gap in HSE06 is 5.10 eV, and without phonons nothing is absorbed between the two.", "The transition across r²SCAN+rVV10's least direct gap, at a point near k = (0, 0, 0.33), is allowed: its Kane energy 2|p|²/m is 1.21 eV, as a mean over polarisations (0.00 across c and 3.6 along c). That is summed over the 2 transitions within about 0.03 eV of the lowest. Another strong transition lies only 0.06 eV higher, and isn't counted.", "Some polarisation reaches 1 per μm at 5.14 eV, and at 5.26 eV all of them do, a spread of 0.13 eV. By axis, it is first reached at 5.26 eV across c and 5.14 eV along c.", "Up to 12 eV, the mean ε₂, smoothed by 0.1 eV, has 5 peaks, of which the lowest in energy and the most prominent are 7.0 at 5.5 eV, 8.0 at 6.6 eV, 2.2 at 8.6 eV and 3.7 at 11.5 eV.", "Spin–orbit coupling, which is left out, narrows the least direct gap by 1.09 eV, and may move the onsets by as much."]}, "run_times": {"this_property": ["HSE06 single point with band energies (18 atoms, 12 k-points, bands at 4 k-points): 45 s on 16 vCPUs (Intel Xeon).", "r²SCAN+rVV10 single point with independent-particle optics (18 atoms, 48 k-points, 175 bands, k·p interpolation between the k-points): 1.9 min on 4 vCPUs (Intel Xeon).", "r²SCAN+rVV10 single point with independent-particle optics (18 atoms, 48 k-points, 1 k-point for the optics, 60 empty bands): 56 s on 4 vCPUs (Intel Xeon).", "Together these used 23 vCPU-minutes."]}}